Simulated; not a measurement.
{"formula": "K5SbO5", "space_group": "C2", "property": "relaxed structure and formation energy", "method": {"name": "r²SCAN", "program": "dft", "known_error": "On oxides and halides in our tests, it missed measured formation enthalpies by 0.07 eV per atom and volumes by 1% on average. Its competing phases and elements may have used any of our builds. Put on one zero, their energies agreed within 0.13 meV per atom in nine of ten, but about one magnetic run in fifty ended in another state."}, "notes": ["A learned potential took the relaxation's first steps, and DFT finished it. No distortion of lower symmetry was looked for, except any that an order of spins or orbitals brings, so the crystal may be unstable against one.", "The values with spin–orbit coupling rest on a further run, with no atom moved. All the others leave it out.", "The hull is built from a list of measured and predicted phases of these elements, in the same method. Most of those were relaxed by a learned potential and then loosely by DFT, which in a few left the potential's cell as it was.", "A label such as K1 counts that element's sites, in the structure's order.", "The formation energy is relative to bcc K, rhombohedral Sb and O₂ molecules.", "The gap in r²SCAN is typically 20 to 30% too narrow, by our tests."], "values": {"formation_energy_eV_per_atom": -1.573, "energy_above_hull_meV_per_atom": 57, "cohesive_energy_eV_per_atom": 3.48, "band_gap_eV": 1.85, "gap_is_direct": false, "least_direct_gap_eV": 2.08, "density_g_per_cm3": 3.15, "volume_Å3_per_atom": 19.06, "magnetic_order": "none", "formation_energy_with_spin_orbit_eV_per_atom": -1.569, "band_gap_with_spin_orbit_eV": 1.85, "least_direct_gap_with_spin_orbit_eV": 2.08, "dimensions_of_bonding": 3, "is_polar": true, "nearest_neighbours_Å": {"Sb–O": 1.92, "K–O": 2.53}, "neighbours": {"K1": "4 O (2 at 2.53 and 2 at 2.61 Å) [KO₄, all to one side, with angles of 66, 113, 166 and 170°]", "K2": "5 O at 2.57 to 2.97 Å", "K3": "5 O at 2.59 to 2.92 Å [distorted KO₅ square pyramid]", "Sb": "5 O (1 at 1.92, 2 at 1.98 and 2 at 2.02 Å) [SbO₅ square pyramid]", "O1": "1 Sb at 1.92 Å and 4 K (2 at 2.59 and 2 at 2.63 Å)", "O2 and O3": "1 Sb at 1.98 to 2.02 Å and 5 K at 2.53 to 2.97 Å"}, "shortest_distances_of_other_pairs_Å": {"K–K": 3.21, "K–Sb": 3.53}, "lowest_mixture_of_other_formulas": [{"formula": "K3SbO4", "space_group": "P-1", "share_of_atoms": 0.727, "formation_energy_eV_per_atom": -1.741, "structure_is_by_analogy": true}, {"formula": "K2O", "space_group": "Fm-3m", "share_of_atoms": 0.273, "formation_energy_eV_per_atom": -1.167, "structure_is_from": "the Materials Project"}], "energy_above_that_mixture_meV_per_atom": 12}, "structure": {"cell": {"a": 11.565, "b": 5.496, "c": 7.061, "beta": 110.84}, "sites": [["K", "2a", 0, 0, 0], ["K", "4c", 0.1653, 0.4708, 0.3368], ["K", "4c", 0.1955, 0.4754, 0.8067], ["Sb", "2b", 0, 0.0107, 0.5], ["O", "2b", 0, 0.3608, 0.5], ["O", "4c", 0.1244, 0.9424, 0.3728], ["O", "4c", 0.1347, 0.9577, 0.773]], "relaxed_in": "r²SCAN", "before_relaxation": {"source": "a calculated one from the Open Quantum Materials Database", "space_group": "C2", "cell": {"a": 11.59, "b": 5.5, "c": 7.08, "beta": 110.74}, "sites": [["K", "2a", 0, 0, 0], ["K", "4c", 0.1649, 0.4846, 0.3353], ["K", "4c", 0.1931, 0.491, 0.8111], ["Sb", "2b", 0, 0.0265, 0.5], ["O", "2b", 0, 0.3798, 0.5], ["O", "4c", 0.1255, 0.9568, 0.3713], ["O", "4c", 0.1357, 0.9723, 0.7746]]}}, "notes_on_the_results": {"notes": ["The crystal lies 57 meV per atom above another structure of this formula, one built by analogy with a form of Na₅TaO₅, in space group C2/c. That structure has a formation energy of −1.630 eV per atom and 18.6 Å³ per atom, and is listed with 22 atoms in its primitive cell. On its own mesh of k-points, that structure's gap is 2.7 eV in r²SCAN.", "The relaxed crystal is itself among the listed phases, one from OQMD.", "No moments survive from a start with parallel spins.", "The band gap is indirect, from the zone-boundary point k = (1, 0, −0.5) to Γ. The least direct gap lies at Γ. Here k is in the reciprocal axes of the conventional cell."]}, "run_times": {"relaxation_and_ground_state": ["The learned potential PET-MAD, first guess at the structure, which DFT may not use (11 atoms): 12 s on 4 vCPUs (AMD EPYC).", "r²SCAN single point, 3 runs (11 atoms): from 10 s (30 k-points) to 20 s (48 k-points, spin-polarised) on 4 vCPUs (AMD EPYC), summing to 48 s.", "r²SCAN relaxation (11 atoms, 48 k-points, 6 steps): 24 s on 4 vCPUs (AMD EPYC).", "r²SCAN single point with band energies (11 atoms, 48 k-points, bands at 89 k-points): 9 s on 16 vCPUs (AMD EPYC).", "r²SCAN single point with band energies (11 atoms, 48 k-points, bands at 10 k-points): 7 s on 4 vCPUs (AMD EPYC).", "r²SCAN+SOC single point with band energies (11 atoms, 30 k-points, bands at 12 k-points): 12 s on 16 vCPUs (AMD EPYC).", "Together these used 12 vCPU-minutes."]}}